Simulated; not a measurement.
{"formula": "Cs2NaBiBr6", "space_group": "P2_1/c", "property": "orbital make-up of the electronic states", "method": {"name": "r²SCAN+rVV10, with Löwdin's projections of the states", "program": "our DFT code", "known_error": "In our tests on 61 crystals, our DFT code and VASP agreed within 0.05 eV on a centre and 1 point on a share nine times in ten, but another choice of orbitals often changes a share by 10 to 60% of itself, and typically moves a centre by 0.1 eV, or by 0.3 for an early metal's d and 0.7 for a metal's p."}, "notes": ["Our DFT code projects the states on free atoms' orbitals, made orthogonal by Löwdin's method, and our own script averages over energy, so counts and shares are approximate.", "A shell's centre is the mean energy of the middle 80% of its filled states, over all its element's atoms, and its marks are the means around their 10% and 90% points. Its count includes its share of the bonds, so a formally empty shell has one too.", "Energies are from the valence-band top, and states are counted down to −17 eV. A shell may have gaps between its marks, so its centre is a mean and needn't be a level. Weight in a distant band can pull a mark far out, and the centre too.", "The shares of the highest filled and the lowest empty state are means over any states that are degenerate with them. Those within 0.3 eV can differ, since a flatter band nearby can outweigh that state.", "The rest of the states lies in shells that aren't named, such as most elements' outer s, or in no orbital, as between the atoms. Most metals' empty p shells aren't projected on, so their neighbours' counts and shares take in part of that weight.", "The empty d shell of Cs isn't projected on, so the other atoms' shares take in part of that weight.", "These states are calculated without spin–orbit coupling, which would split Bi 6p, Br 4p and Cs 5p.", "The remaining notes are on the crystal's structure and ground state.", "Without spin–orbit coupling, the gap in r²SCAN+rVV10 of a compound of Pb, Bi or Po can be far wider than the real one, as it is in PbTe and Bi₂Te₃.", "With spin–orbit coupling a gap in r²SCAN+rVV10 is usually too narrow, so it needn't be nearer the real one than the gap without."], "structure": {"cell": {"a": 7.967, "b": 7.98, "c": 13.89, "beta": 124.82}, "sites": [["Cs", "4e", 0.2422, 0.0325, 0.7496], ["Na", "2a", 0, 0, 0], ["Bi", "2d", 0.5, 0, 0.5], ["Br", "4e", 0.1927, 0.2136, 0.4768], ["Br", "4e", 0.2678, 0.7148, 0.4805], ["Br", "4e", 0.2935, -0.004, 0.2517]], "relaxed_in": "r²SCAN+rVV10", "starting_structure": "a calculated one from the Alexandria database"}, "values": {"filled_shells": {"Cs 5p": {"electrons_per_atom": 6.0, "centre_eV": -6.62, "lower_mark_eV": -6.7, "upper_mark_eV": -6.6}, "Bi 6s": {"electrons_per_atom": 2.0, "centre_eV": -9.12, "lower_mark_eV": -12.7, "upper_mark_eV": -2.1}, "Bi 6p": {"electrons_per_atom": 2.0, "centre_eV": null, "lower_mark_eV": null, "upper_mark_eV": -2.7}, "Br 4p": {"electrons_per_atom": 5.6, "centre_eV": -1.17, "lower_mark_eV": -2.7, "upper_mark_eV": -0.4}}, "shares_within_0.3_eV_of_the_valence_band_top_percent": {"Br 4p": 87, "Bi 6s": 11, "the rest": 1}, "shares_within_0.3_eV_of_the_conduction_band_bottom_percent": {"Bi 6p": 59, "Br 4p": 19, "the rest": 22}, "shares_of_the_highest_filled_state_percent": {"Br 4p": 86, "Bi 6s": 13, "the rest": 1}, "shares_of_the_lowest_empty_state_percent": {"Bi 6p": 59, "Br 4p": 15, "the rest": 26}}, "ground_state": {"method": "r²SCAN+rVV10", "program": "our DFT code", "energy_above_hull_meV_per_atom": 5, "magnetic_order": "none"}, "notes_on_the_results": {"notes": ["Part of Bi 6p lies far down, among the s bands, which pull its lower mark down to −12.9 eV, and can pull its centre too, which comes out at −3.92 eV, so neither is given as a value.", "The highest energy at which Cs 5p holds most of the states is −6.54 eV, and the next band begins 3.10 eV above that."]}, "run_times": {"this_property": ["Our DFT code, r²SCAN+rVV10 single point with density of states (20 atoms, 48 k-points, 245-point k-mesh for the density of states): 50 s on 16 vCPUs (AMD EPYC)."]}}